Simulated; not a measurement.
{"formula": "La5Si3", "space_group": "I4/mcm", "property": "an error bar on a formation energy", "method": {"name": "BEEF-vdW's ensemble, starting from the crystal as relaxed in r²SCAN", "program": "VASP 6.6.1", "settings": {"compare": "elements"}, "run_in": "BEEF-vdW", "as_run": ["Energies in BEEF-vdW, by VASP. Each spread is one standard deviation over its ensemble of functionals, with the structures and densities held.", "The crystal was relaxed again in BEEF-vdW, from its ground state's magnetic order, and its volume fell by 1.2% and it lost its moments."], "by_quantity": ["formation energy: BEEF-vdW, with its ensemble's spread"], "in_general": "The crystal, its elements and competing phases are relaxed in BEEF-vdW, which has an ensemble of variants (Wellendorff et al., 2012). All variants are GGAs with the same dispersion, so their spread misses shared errors. Of our 124 nonmagnetic compounds, 65% had a measured enthalpy within one spread. BEEF-vdW's formation enthalpies averaged 0.18 eV per atom too shallow for insulators, 0.12 for carbides, nitrides and borides, and about right for intermetallics. VASP gives the energies, their parts, forces and stresses, and ASE makes the ensemble's members from the parts. Our own scripts step the structures to their minima, take differences between phases, and work out the members' spread and shares."}, "notes": ["Energies in BEEF-vdW, by VASP. Each spread is one standard deviation over its ensemble of functionals, with the structures and densities held.", "It wasn't set against any competing phase.", "All the ensemble's functionals are GGAs, so its spread leaves out what a U or exact exchange would do to d or f electrons with moments. Our 124 test compounds had no moments."], "structure": {"cell": {"a": 8.035, "c": 14.037}, "sites": [["La", "4c", 0, 0, 0], ["La", "16l", 0.1789, 0.6789, 0.1471], ["Si", "4a", 0, 0, 0.25], ["Si", "8h", 0.3887, 0.8887, 0]], "relaxed_in": "r²SCAN", "starting_structure": "a measured one from the Crystallography Open Database"}, "values": {"formation_energy_in_BEEF-vdW_in_eV_per_atom": -0.592, "spread_of_the_formation_energy_over_BEEF-vdW's_ensemble_in_eV_per_atom": 0.106}, "notes_on_the_results": {"notes": ["The crystal was relaxed again in BEEF-vdW, from its ground state's magnetic order, and its volume fell by 1.2% and it lost its moments.", "Formation energy: −0.592 eV per atom, with a spread of 0.106, from double hcp La (space group P6_3/mmc) and Si (space group Fd-3m)."], "on_the_method": {"uncertainty_of_the_calculation": {"formation energy": "0.11 eV per atom"}}}, "run_times": {"this_calculation": ["VASP, BEEF-vdW single point, 4 runs (16 atoms): from 1.7 min (16 k-points, spin-polarised, light settings) to 6.5 min (5×5×5 k-mesh, spin-polarised) on 32 vCPUs, summing to 14 min.", "The learned potential PET-OMat, finite-difference Hessian to precondition DFT's relaxation (16 atoms): 7 s on 4 vCPUs (Intel Xeon).", "VASP, BEEF-vdW relaxation (16 atoms, 75 k-points, 3 steps): 5.1 min on 32 vCPUs (Intel Xeon).", "VASP, BEEF-vdW single point with its error ensemble (16 atoms, 5×5×5 k-mesh): 3.2 min on 32 vCPUs (AMD EPYC).", "VASP, BEEF-vdW single point with its error ensemble, 2 runs: 25 s (2 atoms, 8×8×8 k-mesh) and 2.0 min (4 atoms, 980 k-points) on 16 vCPUs (AMD EPYC).", "Together these used 13 vCPU-hours."]}}